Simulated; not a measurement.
{"formula": "Sc6MgAl", "space_group": "P4/mmm", "property": "electric field gradients and quadrupole couplings", "method": {"name": "r²SCAN", "program": "dft", "known_error": "In our tests on 74 crystals, none a known magnet or with a U, 83 quadrupole couplings lay typically 10% from the measured ones, but small ones can be far off, and in four salts with nearly degenerate d orbitals Fe's Mössbauer splittings were mostly 1.6 to 3 times too large."}, "notes": ["The gradients are for atoms at rest. Vzz is the tensor's principal value of largest size. A coupling is the size of eQVzz/h, for the isotope's tabulated quadrupole moment Q (Stone, IAEA, INDC(NDS)-0833, 2021). A site's number counts its element's sites in the structure's order.", "The gradients are those of the magnetic state, whose order, uneven filling of the orbitals or slight distortion can give a site a gradient or an asymmetry that the structure's symmetry forbids. Where it makes a site's atoms differ, the largest is given. An NQR line leaves out the hyperfine field of that order, which would split it.", "The remaining notes are on the crystal's structure and ground state.", "r²SCAN can give a metal moments that are too large, or that the real one lacks, and can choose the wrong order."], "caution": "Some of these results are doubtful; see the notes after them.", "structure": {"cell": {"a": 4.5, "c": 9.132}, "sites": [["Sc", "1a", 0, 0, 0], ["Sc", "1b", 0, 0, 0.5], ["Sc", "4i", 0, 0.5, 0.2615], ["Mg", "1c", 0.5, 0.5, 0], ["Al", "1d", 0.5, 0.5, 0.5]], "relaxed_in": "r²SCAN", "starting_structure": "a calculated one from the Alexandria database"}, "values": {"sites": {"Sc1": {"Vzz_1e21_V_per_m2": -0.58, "asymmetry": 0.0, "isotope": "45Sc", "quadrupole_coupling_size_MHz": 3.09, "highest_NQR_line_MHz": 0.663}, "Sc2": {"Vzz_1e21_V_per_m2": -0.75, "asymmetry": 0.0, "isotope": "45Sc", "quadrupole_coupling_size_MHz": 3.98, "highest_NQR_line_MHz": 0.852}, "Sc3": {"Vzz_1e21_V_per_m2": -0.68, "asymmetry": 0.31, "isotope": "45Sc", "quadrupole_coupling_size_MHz": 3.61, "highest_NQR_line_MHz": 0.766}, "Mg": {"Vzz_1e21_V_per_m2": -0.3, "asymmetry": 0.0, "isotope": "25Mg", "quadrupole_coupling_size_MHz": 1.43, "highest_NQR_line_MHz": 0.43}, "Al": {"Vzz_1e21_V_per_m2": 0.02}}}, "ground_state": {"method": "r²SCAN", "program": "dft", "energy_above_hull_meV_per_atom": 48, "magnetic_order": "ferromagnetic"}, "notes_on_the_results": {"notes": ["By Löwdin's projections, Al's p orbital along the axis of Vzz holds 1.02 electrons, and the two across it 1.00 each on average. These counts move charge from anions to cations, so they compare only between sites with like neighbours, and to about 0.03 electron. In our tests an imbalance of under 0.2 electron followed the gradient poorly.", "At Sc1, Sc2, Sc3 and Mg, a coarser mesh of k-points may change the gradient by up to a quarter, or by 0.04 × 10²¹ V/m² where it is small.", "At Al the asymmetry comes out as 0.00, with Vzz along c, and 27Al's coupling and highest NQR line as 0.061 and 0.018 MHz. Only Vzz is given as a value, and it shows only that the gradient is near zero, since in a metal so small a one may be mostly the k-mesh's noise."]}, "run_times": {"this_property": ["r²SCAN single point with electric field gradients, 2 runs (8 atoms, spin-polarised): 24 s (980 k-points) and 48 s (2,028 k-points) on 16 vCPUs (AMD EPYC).", "r²SCAN single point (8 atoms, 486 k-points, spin-polarised): 50 s on 4 vCPUs (AMD EPYC).", "Together these used 23 vCPU-minutes."]}}